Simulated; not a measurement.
{"formula": "FeRhIr4", "space_group": "Pmmm", "property": "orbital make-up of the electronic states", "method": {"name": "r²SCAN, with Löwdin's projections of the states", "program": "our DFT code", "known_error": "In our tests on 61 crystals, our DFT code and VASP agreed within 0.05 eV on a centre and 1 point on a share nine times in ten, but another choice of orbitals often changes a share by 10 to 60% of itself, and typically moves a centre by 0.1 eV, or by 0.3 for an early metal's d and 0.7 for a metal's p."}, "notes": ["Our DFT code projects the states on free atoms' orbitals, made orthogonal by Löwdin's method, and our own script averages over energy, so counts and shares are approximate.", "A shell's centre is the mean energy of the middle 80% of its filled states, over all its element's atoms, and its marks are the means around their 10% and 90% points. Its count includes its share of the bonds, so a formally empty shell has one too.", "Energies are from the Fermi level, and states are counted down to −12 eV. A shell may have gaps between its marks, so its centre is a mean and needn't be a level. Weight in a distant band can pull a mark far out, and the centre too.", "Densities of states are of both spins, and are converged to about 5%, except beside narrow peaks and in dips. Those at the Fermi level are averaged over about 0.1 eV, so beside a steep edge they take in its tail.", "The rest of the states lies in shells that aren't named, such as most elements' outer s, or in no orbital, as between the atoms. Most metals' empty p shells aren't projected on, so their neighbours' counts and shares take in part of that weight.", "These states are calculated without spin–orbit coupling, which would split Ir 5d.", "The remaining notes are on the crystal's structure and ground state.", "r²SCAN puts the magnetic metals Cr, Fe and Co too low in energy beside many of their compounds, so one that has been made can seem unstable, most of all where that element is among its competing phases.", "r²SCAN can give a metal moments that are too large, or that the real one lacks, and can choose the wrong order."], "values": {"filled_shells": {"Fe 3d": {"electrons_per_atom": 6.5, "centre_eV": -3.35, "lower_mark_eV": -5.8, "upper_mark_eV": -0.9}, "Rh 4d": {"electrons_per_atom": 8.2, "centre_eV": -3.33, "lower_mark_eV": -6.3, "upper_mark_eV": -0.9}, "Ir 5d": {"electrons_per_atom": 7.9, "centre_eV": -3.84, "lower_mark_eV": -6.6, "upper_mark_eV": -0.9}}, "states_at_the_fermi_level_per_eV_per_atom": 0.9, "mean_states_per_eV_per_atom_in_ranges_from_the_fermi_level": {"−1.5 to 0 eV": 0.96, "−0.3 to 0 eV": 0.91, "0 to 0.3 eV": 1.05, "0 to 1.5 eV": 1.04}, "shares_at_the_fermi_level_percent": {"Ir 5d": 66, "Rh 4d": 15, "Fe 3d": 13, "the rest": 5}, "states_at_the_fermi_level_per_eV_per_atom_of_its_element": {"Fe 3d": 0.72, "Rh 4d": 0.8, "Ir 5d": 0.9}}, "structure": {"cell": {"a": 2.707, "b": 3.791, "c": 8.069}, "sites": [["Fe", "1a", 0, 0, 0], ["Rh", "1h", 0.5, 0.5, 0.5], ["Ir", "2q", 0, 0, 0.3287], ["Ir", "2t", 0.5, 0.5, 0.1628]], "relaxed_in": "r²SCAN", "starting_structure": "a calculated one from the Alexandria database"}, "ground_state": {"method": "r²SCAN", "program": "our DFT code", "energy_above_hull_meV_per_atom": 47, "magnetic_order": "ferromagnetic"}, "notes_on_the_results": {"notes": ["Within 1.5 eV of the Fermi level the density of states, per eV and atom and averaged over about 0.1 eV, is highest (1.29) at the lower end of that range. Within 1.5 eV of the Fermi level it is lowest (0.81) at −0.75 eV."]}, "run_times": {"this_property": ["Our DFT code, r²SCAN single point with density of states (6 atoms, 585 k-points, 3,264-point k-mesh for the density of states, spin-polarised): 32 s on 16 vCPUs (AMD EPYC)."]}}